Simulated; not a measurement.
{"material": "amorphous Si₅₉B₂₇Li₈P₆ oxide", "family": "silicate glasses and oxynitrides", "design": {"base": "Si", "second": "Li", "second_percent": 8, "third": "B", "third_percent": 27, "fourth": "P", "fourth_percent": 6, "nitrogen": 0}, "nominal_atomic_percent": {"B": 9.73, "Li": 2.88, "O": 63.96, "P": 2.16, "Si": 21.26}, "method": "One cell of this glass, which learned potentials quenched from the melt and DFT then relaxed. One cell's values scatter about the glass's. Springs kept the hot anions from pairing. So fast a quench leaves more disorder than a real glass has, and the composition may really crystallise or unmix. VASP then calculated the cells in r²SCAN+rVV10 at one k-point, without spin. A cell counts as relaxed if no force is over 0.15 eV/Å. A learned potential proposes how the ions follow a strain or a field, and directions in which it slides are pinned. That can leave one cell's modulus a fifth too high. The moduli are Voigt's averages, an upper bound. Neighbours are counted within 1.32 times the cation's usual distance to its three nearest anions, and their means are over the cations. The mean bond length averages each kind of bond's median. The formation energy is from the elements' crystals and molecules, whose runs had their own cutoff and k-meshes, with no correction. The electrons' responses are plain r²SCAN's. The spectrum is of independent electrons on a finer mesh, with the empty bands raised by HSE06's shift. Tauc's line is fitted where α is 30,000 to 200,000 per cm, and no gap is given where it ends well below the cells' lowest transitions. The index is at 633 nm, from ε∞ in a finite field, with that spectrum's dispersion.", "check_against_measurements": {"summary": "Against measurements on dense films and bulk glasses of oxides and oxynitrides, this method's mean error, and its root-mean-square error in a change, were: density 1% low and 5% (45 cases); Young's modulus 18% low and 21% (29 cases); index 1% high and 3% (34 cases); dielectric constant κ 3% low and 37% (76 cases); Tauc gap 13% low and 23% (31 cases, and 1 with no value). Over amorphous materials of all sorts, they were 1% high and 2% for 50 bond lengths, and 1% high and 13% for 53 coordination numbers. No formation energy or thermal conductivity was compared.", "properties": {"density": {"bar": "met", "least_change_taken_as_resolved": "12%"}, "Young's modulus": {"bar": "missed, with an error in a change of 21% (23% among films), against a bar of 11% and 64% for predicting no change", "least_change_taken_as_resolved": "26%"}, "refractive index": {"bar": "missed, with an error in a change of 4.1% among films, against a bar of 3.5% and 19% for predicting no change", "least_change_taken_as_resolved": "7%"}, "dielectric constant κ": {"bar": "missed, with an error in a change of 37% (45% among films), against a bar of 15% and 90% for predicting no change", "least_change_taken_as_resolved": "57%"}, "Tauc gap": {"bar": "missed, with an error in a change of 23%, against a bar of 9% and 39% for predicting no change", "least_change_taken_as_resolved": "26%"}, "mean bond length": {"bar": "missed, with an error in a change of 2.7% among films, against a bar of 2% and 22% for predicting no change", "least_change_taken_as_resolved": "4%"}, "mean coordination number": {"bar": "missed, with an error in a change of 13% (15% among films), against a bar of 10% and 69% for predicting no change", "least_change_taken_as_resolved": "17%"}}}, "atoms_in_the_cell": {"B": 9, "Li": 3, "O": 62, "P": 2, "Si": 21}, "density_g_per_cm3": 2.196, "youngs_modulus_gpa": 47.857, "mean_coordination": 3.743, "mean_bond_length_angstrom": 1.585, "formation_energy_ev_per_atom": -2.795, "bulk_modulus_gpa": 25.298, "shear_modulus_gpa": 20.198, "failures": [], "structure_from_the_learned_potential": {"cubic_cell_side_angstrom": 11.022, "positions_angstrom": {"B": [[8.3, 3.04, 2.352], [10.687, 9.51, 7.258], [6.899, 2.051, 0.771], [1.412, 2.495, 10.111], [6.813, 7.598, 0.16], [4.31, 5.583, 2.531], [10.429, 8.536, 2.598], [10.434, 6.375, 3.869], [3.212, 8.987, 5.947]], "Li": [[3.636, 0.24, 6.775], [2.465, 7.864, 3.507], [9.855, 2.602, 0.165]], "O": [[5.332, 0.862, 7.055], [8.992, 0.412, 4.9], [4.873, 0.469, 9.634], [8.249, 8.81, 5.245], [3.123, 3.099, 1.439], [6.895, 7.22, 3.551], [7.981, 2.936, 1.004], [8.103, 7.433, 0.597], [4.767, 5.482, 5.651], [10.637, 9.891, 5.959], [0.972, 3.019, 3.002], [8.578, 9.726, 10.487], [0.684, 2.473, 0.42], [2.415, 9.414, 2.427], [1.43, 3.809, 7.228], [5.721, 4.88, 7.963], [10.642, 8.168, 7.482], [6.511, 7.474, 9.857], [2.703, 1.842, 10.296], [3.683, 4.774, 3.422], [9.217, 6.489, 4.453], [2.689, 8.03, 5.275], [2.415, 10.403, 9.581], [5.62, 2.451, 0.932], [6.085, 9.589, 8.31], [0.078, 5.191, 3.992], [2.984, 3.444, 5.415], [9.771, 1.576, 7.265], [4.562, 3.946, 10.157], [0.379, 5.837, 8.449], [3.848, 0.354, 3.214], [5.462, 9.343, 3.254], [3.698, 10.897, 0.8], [1.764, 0.801, 2.042], [1.55, 7.986, 9.258], [9.488, 3.65, 2.599], [3.104, 5.442, 8.472], [7.695, 2.37, 5.804], [0.69, 1.861, 9.052], [5.883, 7.939, 1.083], [4.37, 6.921, 2.836], [7.273, 0.792, 0.415], [5.447, 3.157, 4.637], [7.367, 0.607, 8.849], [10.317, 8.691, 1.252], [9.97, 9.529, 3.399], [2.206, 1.422, 6.651], [4.121, 9.985, 5.432], [6.097, 0.582, 4.423], [10.066, 7.547, 9.945], [4.065, 8.379, 9.532], [7.203, 6.398, 6.065], [10.218, 2.792, 4.987], [4.857, 5.044, 1.405], [5.263, 7.354, 7.465], [1.567, 3.912, 9.862], [3.77, 3.074, 7.767], [11.001, 7.374, 3.109], [10.751, 10.411, 8.296], [9.539, 1.081, 9.955], [2.928, 9.345, 7.299], [7.476, 2.45, 3.234]], "P": [[2.567, 2.836, 6.786], [2.901, 10.772, 2.125]], "Si": [[5.789, 6.015, 6.778], [3.419, 0.424, 10.282], [4.913, 10.55, 4.163], [6.643, 2.087, 4.606], [9.293, 8.381, 0.046], [10.696, 3.651, 3.711], [0.142, 7.393, 8.796], [1.677, 2.409, 1.694], [5.692, 7.876, 2.682], [4.266, 4.219, 4.804], [2.728, 8.992, 8.864], [9.439, 9.882, 4.882], [4.483, 3.599, 0.708], [9.21, 1.779, 5.773], [8.157, 0.233, 10.187], [10.493, 0.981, 8.587], [7.867, 7.265, 4.857], [4.331, 4.368, 8.634], [5.864, 0.191, 8.342], [1.592, 4.796, 8.548], [5.496, 8.206, 8.815]]}}, "structure_relaxed_by_dft": {"cubic_cell_side_angstrom": 11.003, "positions_angstrom": {"B": [[8.318, 3.05, 2.349], [10.673, 9.491, 7.229], [6.913, 2.059, 0.783], [1.419, 2.499, 10.09], [6.802, 7.58, 0.158], [4.269, 5.599, 2.52], [10.45, 8.532, 2.606], [10.452, 6.397, 3.885], [3.195, 8.93, 5.941]], "Li": [[3.607, 0.192, 6.799], [2.337, 7.84, 3.508], [9.828, 2.636, 0.107]], "O": [[5.304, 0.863, 7.07], [8.965, 0.426, 4.896], [4.884, 0.447, 9.666], [8.221, 8.807, 5.222], [3.125, 3.094, 1.443], [6.836, 7.223, 3.54], [7.999, 2.952, 0.997], [8.087, 7.392, 0.611], [4.757, 5.451, 5.643], [10.619, 9.868, 5.926], [0.967, 3.044, 3.005], [8.572, 9.691, 10.501], [0.674, 2.51, 0.414], [2.333, 9.415, 2.435], [1.462, 3.802, 7.179], [5.746, 4.848, 7.942], [10.619, 8.149, 7.458], [6.512, 7.446, 9.833], [2.702, 1.83, 10.295], [3.629, 4.801, 3.417], [9.19, 6.519, 4.365], [2.674, 7.97, 5.272], [2.425, 10.372, 9.581], [5.635, 2.463, 0.955], [6.056, 9.564, 8.293], [0.098, 5.209, 4.055], [3.027, 3.364, 5.388], [9.734, 1.573, 7.266], [4.575, 3.926, 10.138], [0.397, 5.821, 8.397], [3.771, 0.353, 3.252], [5.43, 9.368, 3.217], [3.672, 10.872, 0.84], [1.727, 0.819, 2.031], [1.524, 7.972, 9.262], [9.466, 3.713, 2.64], [3.132, 5.435, 8.433], [7.672, 2.397, 5.78], [0.695, 1.867, 9.03], [5.87, 7.958, 1.066], [4.323, 6.942, 2.808], [7.285, 0.795, 0.434], [5.473, 3.199, 4.521], [7.361, 0.579, 8.848], [10.327, 8.607, 1.254], [9.938, 9.533, 3.368], [2.195, 1.395, 6.66], [4.116, 9.933, 5.436], [6.054, 0.602, 4.422], [10.027, 7.501, 9.915], [4.056, 8.327, 9.518], [7.204, 6.374, 6.03], [10.215, 2.796, 5.001], [4.841, 5.046, 1.41], [5.267, 7.32, 7.444], [1.601, 3.911, 9.822], [3.775, 3.056, 7.751], [0.066, 7.411, 3.175], [10.754, 10.391, 8.267], [9.537, 1.062, 9.944], [2.909, 9.301, 7.297], [7.511, 2.387, 3.2]], "P": [[2.585, 2.803, 6.764], [2.845, 10.764, 2.145]], "Si": [[5.795, 5.984, 6.753], [3.419, 0.414, 10.294], [4.877, 10.542, 4.167], [6.641, 2.097, 4.561], [9.282, 8.334, 0.057], [10.687, 3.677, 3.736], [0.131, 7.365, 8.769], [1.663, 2.432, 1.693], [5.646, 7.891, 2.661], [4.256, 4.209, 4.763], [2.719, 8.959, 8.865], [9.412, 9.879, 4.859], [4.487, 3.595, 0.712], [9.186, 1.793, 5.773], [8.156, 0.217, 10.188], [10.487, 0.974, 8.572], [7.839, 7.263, 4.819], [4.348, 4.345, 8.613], [5.85, 0.185, 8.35], [1.618, 4.789, 8.502], [5.488, 8.171, 8.795]]}}, "run_times": ["melt and quench on the learned potential PET-MAD-S 1.6 (with VASP's single points, to correct its pressure), 6 runs (97 to 103 atoms): 4,780 to 5,720 s each on 4 vCPUs (AMD EPYC).", "r²SCAN+rVV10 relaxation in VASP, 6 runs (97 to 103 atoms): 195 to 498 s each on 16 vCPUs (AMD EPYC, Intel Xeon).", "r²SCAN response to a field in VASP, 4 runs (97 to 101 atoms): 588 to 1,085 s each on 16 vCPUs (AMD EPYC, Intel Xeon).", "r²SCAN+rVV10 force constants in VASP, 4 runs (97 to 101 atoms): 259 to 683 s each on 16 vCPUs (AMD EPYC, Intel Xeon).", "r²SCAN+rVV10 elastic constants in VASP, 6 runs (97 to 103 atoms): 520 to 1,804 s each on 16 vCPUs (AMD EPYC, Intel Xeon).", "HSE06 levels in VASP, 4 runs (97 to 101 atoms): 68 to 104 s each on 16 vCPUs (AMD EPYC, Intel Xeon).", "r²SCAN optical spectrum in VASP, 4 runs (97 to 101 atoms): 323 to 557 s each on 16 vCPUs (AMD EPYC, Intel Xeon).", "r²SCAN response to a field in VASP (again, by damped steps, as the Born charges had missed their sum rule), 2 runs (98 atoms): 566 to 1,040 s each on 16 vCPUs (AMD EPYC, Intel Xeon)."]}